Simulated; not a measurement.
{"formula": "Sc5Ni2Ga5", "space_group": "C2/m", "property": "relaxed structure and formation energy", "method": {"name": "r²SCAN", "program": "dft", "known_error": "On alloys and other crystals with few anions or none in our tests, it missed measured formation enthalpies by 0.05 eV per atom and volumes by 1.5% on average. Its competing phases and elements may have used any of our builds. Put on one zero, their energies agreed within 0.13 meV per atom in nine of ten, but about one magnetic run in fifty ended in another state."}, "notes": ["The hull is built from a list of measured and predicted phases of these elements, in the same method. Most of those were relaxed by a learned potential and then loosely by DFT, which in a few left the potential's cell as it was.", "In our tests the cohesive energies of 22 transition metals missed by 0.4 eV per atom on average, and a compound carries its elements' errors in proportion.", "The states at the Fermi level are averaged over about 0.1 eV.", "A label such as Sc1 counts that element's sites, in the structure's order.", "The formation energy is relative to hcp Sc (ferromagnetic in r²SCAN, unlike the real metal; the moments lower that metal by about 40 meV per Sc atom), ferromagnetic fcc Ni and α-Ga."], "structure": {"cell": {"a": 14.155, "b": 4.259, "c": 8.807, "beta": 128.41}, "sites": [["Sc", "2a", 0, 0, 0], ["Sc", "4i", 0.1395, 0, 0.8343], ["Sc", "4i", 0.1573, 0, 0.4829], ["Ni", "4i", 0.3422, 0, 0.879], ["Ga", "2d", 0, 0.5, 0.5], ["Ga", "4i", 0.2576, 0, 0.2542], ["Ga", "4i", 0.4781, 0, 0.7766]], "relaxed_in": "r²SCAN", "before_relaxation": {"source": "a calculated one from the Alexandria database", "space_group": "C2/m", "cell": {"a": 14.228, "b": 4.285, "c": 8.897, "beta": 128.37}, "sites": [["Sc", "2a", 0, 0, 0], ["Sc", "4i", 0.1388, 0, 0.835], ["Sc", "4i", 0.1581, 0, 0.4862], ["Ni", "4i", 0.3428, 0, 0.8856], ["Ga", "2d", 0, 0.5, 0.5], ["Ga", "4i", 0.2573, 0, 0.2535], ["Ga", "4i", 0.4746, 0, 0.7728]]}}, "values": {"formation_energy_eV_per_atom": -0.653, "energy_above_hull_meV_per_atom": 34, "cohesive_energy_eV_per_atom": 4.29, "band_gap_eV": 0.0, "states_at_fermi_level_per_eV_per_atom": 0.71, "unenhanced_sommerfeld_coefficient_mJ_per_K2_per_mol_of_atoms": 1.68, "density_g_per_cm3": 5.51, "volume_Å3_per_atom": 17.33, "magnetic_order": "none", "dimensions_of_bonding": 3, "is_polar": false, "nearest_neighbours_Å": {"Ni–Ga": 2.42, "Ga–Ga": 2.64, "Sc–Ni": 2.64}, "neighbours": {"Sc1": "4 Ni at 2.77 Å, 6 Ga (4 at 2.78 and 2 at 2.86 Å) and 4 Sc (2 at 3.10 and 2 at 3.36 Å)", "Sc2": "3 Ni (1 at 2.64 and 2 at 3.19 Å), 7 Ga at 2.93 to 3.14 Å and 5 Sc at 3.10 to 3.39 Å", "Sc3": "1 Ni at 2.77 Å, 7 Ga at 2.81 to 3.15 Å and 5 Sc at 3.25 to 3.36 Å", "Ni": "4 Ga (2 at 2.42, 1 at 2.47 and 1 at 2.58 Å) and 6 Sc (1 at 2.64, 3 at 2.77 and 2 at 3.19 Å)", "Ga1": "4 Ga (2 at 2.64 and 2 at 2.69 Å) and 8 Sc (4 at 3.14 and 4 at 3.15 Å) [cuboctahedron]", "Ga2": "2 Ni at 2.42 Å (123° apart), 1 Ga at 2.69 Å and 7 Sc at 2.81 to 3.10 Å", "Ga3": "2 Ni at 2.47 and 2.58 Å, 1 Ga at 2.64 Å and 6 Sc (2 at 2.78, 2 at 2.83 and 2 at 2.93 Å)"}, "shortest_distances_of_other_pairs_Å": {"Ni–Ni": 3.56}, "lowest_mixture_of_other_formulas": [{"formula": "Sc11Ni4Ga9", "space_group": "Cmmm", "share_of_atoms": 0.667, "formation_energy_eV_per_atom": -0.674, "structure_is_from": "Alexandria"}, {"formula": "Sc3NiGa5", "space_group": "P-62m", "share_of_atoms": 0.25, "formation_energy_eV_per_atom": -0.721, "structure_is_by_analogy": true}, {"formula": "ScNiGa", "space_group": "Pnma", "share_of_atoms": 0.083, "formation_energy_eV_per_atom": -0.68, "structure_is_by_analogy": true}], "energy_above_that_mixture_meV_per_atom": 34}, "notes_on_the_results": {"notes": ["DFT reaches this structure both by itself and after a learned potential has taken the relaxation's first steps. No distortion of lower symmetry was looked for, except any that an order of spins or orbitals brings, so the crystal may be unstable against one.", "Another structure of this formula, one from Alexandria in space group Immm, is level with the crystal, and has nearly the same volume.", "No lower state came from starting with parallel or opposed spins."]}, "run_times": {"relaxation_and_ground_state": ["The learned potential PET-OMat, first guess at the structure, which DFT may not use (12 atoms): 9 s on 4 vCPUs (Intel Xeon).", "r²SCAN single point, 13 runs: from 12 s (12 atoms, 48 k-points, spin-polarised) to 5.5 min (24 atoms, 80 k-points, spin-polarised, light settings) on 4 vCPUs, summing to 17 min.", "r²SCAN relaxation (12 atoms, 225 k-points, 8 steps): 4 s on one H100 GPU.", "r²SCAN relaxation (12 atoms, 81 k-points, 4 steps): 25 s on 4 vCPUs (Intel Xeon).", "r²SCAN single point with band energies (12 atoms, 240 k-points, bands at 315 k-points): 43 s on 4 vCPUs (Intel Xeon 6975P-C).", "Together these used 74 vCPU-minutes and 4 s of an H100."]}}